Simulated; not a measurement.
{"formula": "LaMoO4", "space_group": "Cmcm", "property": "lattice thermal conductivity", "of": {"temperature_K": 300}, "method": {"name": "the phonons' Boltzmann equation with three-phonon, four-phonon and isotope scattering but none by spins, and wave-like tunnelling between branches, on forces from r²SCAN+U", "program": "The DFT code, phono3py 4.13 and FourPhonon 1.3, with our own scripts for the force constants", "known_error": "In our test of r²SCAN near 300 K on 44 crystals that are bonded in three dimensions, it lay typically 13% above single crystals' measured values and 50% above polycrystals', and one in ten was off by a factor of 2. None of those was a metal or a magnet, or held hydrogen."}, "notes": ["The crystal is taken as perfectly ordered, and any mixing of its elements on one kind of site, as in a solid solution, would usually lower the conductivity, and greatly if their masses differ widely.", "The conductivity is a mean over directions, for the perfect lattice as it is at 0 K, whether or not that survives to this temperature.", "The force constants were fitted to the forces in 58 randomly displaced supercells, with Born charges found by perturbation theory with PBEsol+U, on the crystal as relaxed in that, with a U of 4.38 eV on Mo.", "The strongest bonds set the cubic forces' share, which says little of a loosely held atom.", "The carriers' medians are weighted by the heat that each mode carries, and that of the free path needn't be the product of the other two. These medians follow whichever modes still carry the heat, so more scattering can raise them.", "The carriers' speed along a direction is only its part that way, and the figures that name no direction are of the mean.", "Branches are counted from the lowest at each wavevector.", "The phonons' mesh has 650 wavevectors, and a listed mode's share of the heat is that of all its equivalent wavevectors together. The modes nearest Γ also stand for the longer waves that the mesh misses, so their shares, and those of the lowest frequencies, depend on the mesh.", "Tunnelling between branches is in the conductivity, and is left out of the shares of the heat and of the medians.", "An element's sites are numbered in the order in which the structure lists them.", "The heat capacity and the diffusivity too are the vibrations' alone.", "Wavevectors q are in the reciprocal axes of the conventional cell. After ≡ comes the shortest equivalent one.", "The remaining notes are on the crystal's structure and ground state.", "The gap in r²SCAN+U may be too narrow, but a U on Mo or W can also open a gap in a crystal that is really a metal.", "r²SCAN+U can choose the wrong magnetic order, or give one to a crystal that really has none.", "A U can give moments to a compound with one d electron that really has none, as it does the metal SrVO₃, and VO₂, whose ions really pair."], "caution": "Some of these results are doubtful; see the notes after them.", "structure": {"cell": {"a": 3.953, "b": 10.797, "c": 8.573}, "sites": [["La", "4a", 0, 0, 0], ["Mo", "4c", 0, 0.2988, 0.25], ["O", "4c", 0, 0.134, 0.25], ["O", "4c", 0, 0.8479, 0.25], ["O", "8f", 0, 0.3808, 0.0564]], "relaxed_in": "r²SCAN+U (U = 2.7 eV on Mo)", "starting_structure": "a calculated one from the Alexandria database"}, "values": {"conductivity_W_per_m_K": 5.1, "conductivity_by_axis_W_per_m_K": {"a": 8.2, "b": 2.8, "c": 4.3}, "isotopically_pure_conductivity_W_per_m_K": 5.1, "conductivity_in_100_nm_grains_W_per_m_K": 3.6, "conductivity_by_axis_within_one_100_nm_grain_W_per_m_K": {"a": 6.2, "b": 1.9, "c": 2.8}, "frequency_below_which_heat_is_carried_in_100_nm_grains_cm-1": {"50%": 77, "90%": 437}, "percent_of_heat_by_the_lowest_three_branches_in_100_nm_grains": 51, "lattice_thermal_diffusivity_mm2_per_s": 2.4, "isochoric_heat_capacity_MJ_per_m3_K": 2.14, "heat_carriers": {"median_free_path_nm": 31, "median_speed_km_per_s": 2.9, "median_lifetime_ps": 9.8, "percent_of_heat_capacity_that_carries_half_the_heat": 1.1}, "heat_carriers_along_the_best_direction": {"median_speed_km_per_s": 2.6, "median_lifetime_ps": 5.5, "percent_of_heat_capacity_that_carries_half_the_heat": 1.2}, "heat_carriers_along_the_worst_direction": {"median_speed_km_per_s": 1.8, "median_lifetime_ps": 14, "percent_of_heat_capacity_that_carries_half_the_heat": 0.29}, "frequency_below_which_heat_is_carried_cm-1": {"50%": 55, "90%": 344}, "percent_of_heat_by_frequency_cm-1": {"0 to 50": 44, "50 to 100": 26, "100 to 150": 10, "150 to 200": 3, "200 to 250": 2, "250 to 300": 3, "300 to 350": 2, "350 to 400": 1, "400 to 450": 2, "450 to 500": 2, "over 500": 5}, "percent_of_heat_by_branch": {"1": 23, "2": 25, "3": 17, "4": 3, "5": 6, "6": 3, "7 to 36": 24}, "modes_that_carry_the_most_heat": [{"branch": 2, "at": "q = (0, 0, 1/5)", "equivalent_wavevectors": 2, "frequency_cm-1": 27, "speed_km_per_s": 3.4, "lifetime_ps": 91, "percent_of_heat": 3.4}, {"branch": 2, "at": "q = (0, 1/5, 1/5)", "equivalent_wavevectors": 4, "frequency_cm-1": 29, "speed_km_per_s": 3.2, "lifetime_ps": 59, "percent_of_heat": 3.0}, {"branch": 2, "at": "q = (1/13, 0, 0)", "equivalent_wavevectors": 2, "frequency_cm-1": 23, "speed_km_per_s": 3.3, "lifetime_ps": 94, "percent_of_heat": 2.6}, {"branch": 3, "at": "q = (1/13, 1/5, 0)", "equivalent_wavevectors": 4, "frequency_cm-1": 44, "speed_km_per_s": 5.2, "lifetime_ps": 20, "percent_of_heat": 2.3}, {"branch": 3, "at": "q = (1/13, 0, 1/5)", "equivalent_wavevectors": 4, "frequency_cm-1": 55, "speed_km_per_s": 5.3, "lifetime_ps": 16, "percent_of_heat": 2.1}, {"branch": 3, "at": "q = (1/13, 0, 0)", "equivalent_wavevectors": 2, "frequency_cm-1": 40, "speed_km_per_s": 6.0, "lifetime_ps": 22, "percent_of_heat": 1.9}, {"branch": 1, "at": "q = (1/13, 0, 0)", "equivalent_wavevectors": 2, "frequency_cm-1": 13, "speed_km_per_s": 2.3, "lifetime_ps": 130, "percent_of_heat": 1.8}, {"branch": 1, "at": "q = (1/13, 1/5, 1/5)", "equivalent_wavevectors": 8, "frequency_cm-1": 27, "speed_km_per_s": 2.4, "lifetime_ps": 37, "percent_of_heat": 1.8}], "heat_capacity_weighted_anharmonic_linewidth_percent_of_frequency": 3.5, "cubic_forces_at_classical_thermal_displacements_percent_of_harmonic": 16, "four_phonon_percent_of_heat_carrying_phonons_scattering": 6, "tunnelling_percent_of_conductivity": 7}, "ground_state": {"method": "r²SCAN+U", "program": "dft", "energy_above_hull_meV_per_atom": 54, "magnetic_order": "antiferromagnetic"}, "notes_on_the_results": {"notes": ["Those differ slightly, which adds to the error of any difference between the runs, and can by itself fail a check.", "The forces are those of the antiferromagnetic state that was calculated, at 0 K. Its spins or orbitals then have less symmetry than the crystal, so the fit averages the force constants over their domains, and misses the harmonic forces by 1.1%. Heat that the spins carry is left out, and so is their scattering of phonons. That scattering would lower the lattice's part, above all where the spins are disordered. In our test at 300 K, MnF₂, MnO and MnTe, and NiO and Fe₂O₃ with a U, came out at 0.7 to 1.4 times their measured conductivities, but Cr₂O₃ at 3.4 times.", "The conductivity would be 6% higher without four-phonon scattering, and unchanged in the relaxation-time approximation.", "Our own correction for the longest sound waves, which phono3py's mesh samples poorly, gives 12% of the conductivity.", "The grains' walls are taken to scatter every phonon. The conductivity in grains includes 0.35 W/(m K) of tunnelling, which was calculated again with the walls' scattering added to the modes' widths. The values by axis within one grain include tunnelling.", "Tunnelling isn't calculated again for the mean values without four-phonon scattering and with one isotope of each element, but is held at 0.35 W/(m K).", "By the fitted force constants, the lowest optical mode at Γ is 81 cm⁻¹, moving the atoms mostly along b, with 72% of its kinetic energy on La and 28% on O (27% on O3); and the lowest mode of the waves that double the cell, at the zone-boundary point q = (1, 0, 0) ≡ (0, 1, 0), is 37 cm⁻¹, moving the atoms mostly along a, with 50% of its kinetic energy on La, 33% on Mo and 17% on O (11% on O3). Under 40 cm⁻¹ the fit can be off by tens of cm⁻¹, and can hide a weak instability. A mode can be low because its atoms are heavy, so these shares needn't show which atom is held most loosely.", "A separate calculation of its harmonic spectrum, by frozen waves, found no imaginary mode at its own wavevectors.", "The remaining notes are on the crystal's structure and ground state.", "The crystal's relaxation began in space group P2_1/c with 24 atoms in the primitive cell, and ended within 0.03 Å of the higher symmetry of space group Cmcm.", "Another structure of this formula, one from Alexandria in space group C2/c, lies 44 meV per atom below the crystal."]}, "run_times": {"this_property": ["Drawing of randomly displaced supercells: 2 s on 4 vCPUs (Intel Xeon).", "r²SCAN+U single point, 58 runs (spin-polarised): from 32 s (72 atoms, 4 k-points) to 7.0 min (120 atoms, 2×2×2 k-mesh) on 16 vCPUs, summing to 2.1 h.", "r²SCAN+U single point, 4 runs (6 k-points, spin-polarised): from 5.2 min (96 atoms) to 15 min (120 atoms) on 16 vCPUs (Intel Xeon), summing to 36 min.", "PBEsol+U single point, 4 runs (24 atoms, spin-polarised): from 44 s (20 k-points, light settings) to 84 s (24 k-points) on 4 vCPUs (Intel Xeon), summing to 3.9 min.", "PBEsol+U search for the lowest filling of the orbitals, 2 runs (24 atoms, 6 k-points, spin-polarised, light settings): 30 s to 2.8 min each on 4 vCPUs (Intel Xeon).", "PBEsol+U relaxation, 2 runs (24 atoms, spin-polarised): 24 s (120 k-points, 2 steps) and 31 s (24 k-points, 9 steps) on 16 vCPUs.", "PBEsol+U single point with band energies, 3 runs (24 atoms, 120 k-points, spin-polarised): from 19 s (bands at 15 k-points) to 95 s (bands at 109 k-points) on 16 vCPUs, summing to 2.3 min.", "PBEsol+U DFPT permittivity and Born charges with their ground state (24 atoms, 48 k-points, further k-points of its own for the field's response, spin-polarised): 96 s on 16 vCPUs (Intel Xeon).", "phono3py and FourPhonon, phonon Boltzmann transport with three-phonon scattering and randomly sampled four-phonon processes, after a fit of force constants to given forces (12 atoms, 650 three-phonon q-points): 2.1 min on 16 vCPUs (AMD EPYC).", "Together these used 45 vCPU-hours."]}}